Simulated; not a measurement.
{"formula": "Li2NbF6", "space_group": "P-31m", "property": "vacancy", "of": {"defect": "Li vacancy", "charge": 0}, "method": {"name": "r²SCAN supercell, relaxed in a fixed cell", "program": "dft", "known_error": "In 25 pure metals the vacancy's energy was 0.3 eV from the measured one on average and up to 1.1 eV off, and five vacancies other than O's in compounds with a gap were 0.2 to 1.1 eV too low; no alloy or metallic compound was checked, and of magnetic compounds only two oxides, whose O vacancies were 0.3 and 0.9 eV too high."}, "notes": ["It is in an antiferromagnetic supercell of 108 atoms that repeats every 9.9 Å.", "In the compound the chemical potential of Li is at most its element's, and wherever it is lower, the vacancy costs less by as much.", "Only the neutral defect was calculated, though in a crystal with a gap a charged one may cost less.", "The remaining notes are on the crystal's structure and ground state.", "r²SCAN can choose the wrong magnetic order, or give one to a crystal that really has none."], "caution": "Some of these results are doubtful; see the notes after them.", "structure": {"cell": {"a": 4.914, "c": 4.628}, "sites": [["Li", "2c", "1/3", "2/3", 0], ["Nb", "1b", 0, 0, 0.5], ["F", "6k", 0.3251, 0, 0.2429]], "relaxed_in": "r²SCAN", "starting_structure": "a measured one from the Crystallography Open Database"}, "values": {"formation_energy_with_its_atom_put_in_its_element_eV": 2.5, "the_same_with_no_atom_moved_eV": 3.3, "element_as": "bcc Li (space group Im-3m)", "change_of_net_moment_muB": null}, "ground_state": {"method": "r²SCAN", "program": "dft", "energy_above_hull_meV_per_atom": 2, "magnetic_order": "antiferromagnetic", "kind_of_order_is_decided_in_this_method": false}, "notes_on_the_results": {"notes": ["A magnetic order or a slight distortion makes its Li atoms unlike, and this is the cheapest that was calculated.", "Relaxing moves the nearest atoms: 6 F by 0.12 Å outwards on average.", "It has no net moment in this cell, where both spins share an odd number of electrons equally, though a lone vacancy would have at least one unpaired. The crystal's gap in r²SCAN is 0.74 eV, and the vacancy leaves 1.0 holes in the valence band or near it.", "Many real oxides, nitrides and halides trap a hole on one or two anions beside a cation's vacancy, and a functional without exact exchange tends to spread it. So such a vacancy's empty levels may lie much deeper in the gap, and nothing here shows that it is a shallow acceptor.", "A learned potential (PET-OMat) gave DFT its first guesses, and found no other low minimum by pushing the atoms around this vacancy. Also relaxed: another Li, at the same energy (its largest move is F's 0.15 Å).", "The remaining notes are on the crystal's structure and ground state.", "The magnetic order is undecided, since the lowest states are too close to rank with confidence.", "In its magnetic order, a distortion strains the crystal by up to 1.5% and shifts atoms by up to 0.02 Å, which is averaged out in the structure that is given.", "Without a U, the gap in r²SCAN of a compound with moments on an open d shell can be several times too narrow."]}, "run_times": {"this_property": ["The learned potential PET-OMat, relaxations of a supercell with a vacancy (107 atoms, 2 defect positions): 2.4 min on 16 vCPUs (AMD EPYC).", "r²SCAN relaxation in a fixed cell, 3 runs (12 k-points, spin-polarised): from 3.4 min (107 atoms, 6 steps) to 6.7 min (108 atoms, 13 steps) on 16 vCPUs (AMD EPYC), summing to 14 min.", "r²SCAN single point, 11 runs (spin-polarised): from 9 s (36 atoms, 36 k-points) to 6.3 min (107 atoms, 40 k-points) on 16 vCPUs (AMD EPYC), summing to 30 min.", "Together these used 12 vCPU-hours.", "Its runs, timed or not, include those on the perfect crystal, but not any shared ones behind its element's energy."]}}